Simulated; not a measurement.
{"formula": "Ti3Nb2In", "space_group": "P4/mmm", "property": "magnetic ordering temperature, exchange couplings and magnons", "method": {"name": "r²SCAN linear response, with a classical Monte Carlo", "program": "The DFT code and UppASD 6.0.2"}, "notes": ["The spins are turned slightly, with all the electrons free to relax, and the energy is mapped on E = −Σ J e·e over pairs of unit vectors, so a positive J favours parallel spins.", "The Curie–Weiss temperature is much rougher than an ordering temperature, and can have the wrong sign where couplings compete.", "A coupling's neighbours are the number of such pairs that an atom of its first site has, on average.", "An element's sites are numbered as they come in the structure.", "The remaining notes are on the crystal's structure and ground state.", "r²SCAN can give a metal moments that are too large, or that the real one lacks, and can choose the wrong order."], "caution": "Some of these results are doubtful; see the notes after them.", "values": {"neel_temperature_K": 657, "mean_field_temperature_K": 897, "curie_weiss_temperature_K": -305, "model_keeps_the_order": true, "magnon_bandwidth_meV": 420, "fastest_magnon_speed_km_per_s": 95, "mean_spins_with_what_they_induce_μB": {"Ti1": 1.72, "Ti2": 1.11}, "chief_couplings": [{"pair": "Ti1–Ti2", "distance_Å": 3.12, "neighbours": 2, "spins": "opposed", "J_meV": -32.6}, {"pair": "Ti1–Ti2", "distance_Å": 4.57, "neighbours": 8, "spins": "parallel", "J_meV": 6.2}, {"pair": "Ti1–Ti1", "distance_Å": 3.35, "neighbours": 4, "spins": "opposed", "J_meV": -30.6}, {"pair": "Ti1–Ti1", "distance_Å": 4.73, "neighbours": 4, "spins": "parallel", "J_meV": 15.3}, {"pair": "Ti2–Ti2", "distance_Å": 3.35, "neighbours": 4, "spins": "opposed", "J_meV": -23.4}, {"pair": "Ti2–Ti2", "distance_Å": 3.58, "neighbours": 1, "spins": "parallel", "J_meV": -4.1}, {"pair": "Ti2–Ti2", "distance_Å": 4.73, "neighbours": 4, "spins": "parallel", "J_meV": 2.4}, {"pair": "Ti2–Ti2", "distance_Å": 6.23, "neighbours": 1, "spins": "parallel", "J_meV": 3.8}]}, "structure": {"cell": {"a": 3.345, "c": 9.814}, "sites": [["Ti", "1a", 0, 0, 0], ["Ti", "2g", 0, 0, 0.3175], ["Nb", "2h", 0.5, 0.5, 0.1647], ["In", "1d", 0.5, 0.5, 0.5]], "relaxed_in": "r²SCAN", "starting_structure": "a calculated one from the Alexandria database"}, "ground_state": {"method": "r²SCAN", "program": "dft", "energy_above_hull_meV_per_atom": 39, "magnetic_order": "antiferromagnetic"}, "notes_on_the_results": {"notes": ["The state that began with all its spins parallel has lost its moments, and lies 37 meV per spin above this order in r²SCAN, which is far less than parallel spins do in the model. So its spins don't follow the model, and none of these values can be relied on.", "In this calculation it is a metal.", "All of one atom's couplings add up to: Ti1 +295, Ti2 +170 meV. In such a sum each counts as positive where it favours this order. The model fades them out between 12 and 24 Å, and each sum is of the faded ones, though the chief couplings are given whole. In the model, parallel spins lie 150 meV per spin above this order, with the structure held.", "In the model this order is stable against every small turn, so no spiral, canting or other order lies lower.", "Pairs with the small moments of Ti2 carry 73% of the couplings. Such moments change their size as they turn, which the model leaves out, so the temperatures are rough.", "The magnons are from linear spin-wave theory without anisotropy. The higher magnons would be broadened by the electrons' spin flips.", "The response is on a k-mesh of 432 points, with a smearing of 0.1 eV.", "A metal's distant couplings converge slowly. In our test on 142 metals of up to 16 atoms, by the force theorem, a k-mesh 1.5 times as fine, with the couplings faded out by 36 Å, changed the mean-field temperature by a median 1%. It changed those stiffnesses and magnon speeds that we would give as values by a median 3%, and one in ten by over 14%, and it reversed the order's stability against small turns in 9 of the metals."]}, "run_times": {"this_property": ["r²SCAN single point (12 atoms, 64 k-points, spin-polarised, light settings): 17 s on 4 vCPUs (Intel Xeon).", "r²SCAN single point with exchange couplings (12 atoms, 432 k-points, spin-polarised): 23 min on 16 vCPUs (Intel Xeon).", "UppASD, classical Heisenberg Monte Carlo temperature scan with the model's ground state and spin waves (6 spins and 4,786 couplings per cell, supercells of some thousands of spins): 5.1 min on 4 vCPUs (Intel Xeon).", "Together these used 6.6 vCPU-hours."]}}